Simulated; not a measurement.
{"formula": "SrAu4Al8Si", "space_group": "P4mm", "property": "surface energy and work function", "of": {"face": "(1 0 0)", "terminations": ["Au2Al4Si, with SrAu2Al4 at 2.14 Å beneath it as cut", "SrAu2Al4, with Au2Al4Si at 2.14 Å beneath it as cut"]}, "method": {"name": "r²SCAN on a slab", "program": "dft", "known_error": "In our r²SCAN tests, work functions were 0.2 eV too low on average and up to 0.7 (37 faces of 16 crystals), and five elements' mean surface energies within 21% of measurement; compounds' are untested."}, "notes": ["The surface stress is rough: in our test on one face of a metal, it went from 0.8 to 1.9 N/m with the mesh and the thickness.", "The cut breaks 11.3 Au–Al (2.57 to 2.62 Å), 3.2 Sr–Al (3.46 to 3.55 Å), 3.2 Sr–Au (3.31 Å), 3.2 Sr–Si (3.25 Å) and 1.6 Al–Si (2.63 Å) bonds per nm², besides 13.0 Al–Al (3.02 Å) contacts, for the two new faces together.", "The slab's two sides differ, so its energy and stress are their means, and any pair of numbers is in the order of the terminations.", "The slab is bare and stoichiometric. A learned potential (PET-OMat) chose its cut and starting positions, from which r²SCAN relaxed it, with its middle held. A reconstruction may have been missed, and no other thickness was tried.", "The values leave out spin–orbit coupling."], "structure": {"cell": {"a": 4.277, "c": 14.438}, "sites": [["Sr", "1a", 0, 0, 0], ["Au", "1a", 0, 0, 0.2874], ["Au", "1a", 0, 0, 0.7009], ["Au", "1b", 0.5, 0.5, 0.4946], ["Au", "1b", 0.5, 0.5, 0.9075], ["Al", "2c", 0.5, 0, 0.1887], ["Al", "2c", 0.5, 0, 0.3915], ["Al", "2c", 0.5, 0, 0.5993], ["Al", "2c", 0.5, 0, 0.8037], ["Si", "1b", 0.5, 0.5, 0.0827]], "relaxed_in": "r²SCAN", "starting_structure": "a calculated one, made by putting other elements into a structure from the Materials Project or the Crystallography Open Database and relaxing it with the learned potential PET-OMat", "slab": {"atoms": 42, "thickness_A": 12.8, "surface_cell": {"a": 4.28, "b": 14.44, "gamma": 90.0}}}, "values": {"mean_surface_energy_J_per_m2": 1.22, "work_function_eV": [4.62, 4.01], "mean_tensile_surface_stress_averaged_over_directions_N_per_m": 1.1, "outer_atoms_move_out_from_slab_middle_A": [{"Au": -0.08, "Al": {"least": -0.14, "greatest": 0.05}, "Si": 0.07}, {"Sr": 0.07, "Au": -0.07, "Al": {"least": -0.14, "greatest": 0.05}}]}, "ground_state": {"method": "r²SCAN", "program": "dft", "energy_above_hull_meV_per_atom": 13, "magnetic_order": "none"}, "notes_on_the_results": {"notes": ["The remaining notes are on the crystal's structure and ground state.", "The crystal lies 13 meV per atom above another structure of this formula, one built by analogy with a form of SmAu₄Al₈Si, in space group I4/mmm."]}, "run_times": {"this_property": ["The learned potential PET-OMat, first guess at the structure, which DFT may not use (14 atoms): 7 s on 4 vCPUs (Intel Xeon).", "The learned potential PET-OMat, screening and relaxations of candidate slabs, 3 runs (at most 112 atoms): from 47 s (1 face) to 5.7 min (14 faces) on 16 vCPUs (AMD EPYC), summing to 9.4 min.", "r²SCAN relaxation in a fixed cell, 5 runs (cell with vacuum): from 19 s (14 atoms, 81 k-points, 5 steps) to 3.8 min (112 atoms, 9 k-points, 5 steps) on 16 vCPUs, summing to 8.1 min.", "r²SCAN single point, 9 runs: from 13 s (14 atoms, 845 k-points) to 5.9 min (112 atoms, 26 k-points, cell with vacuum) on 16 vCPUs (AMD EPYC), summing to 13 min.", "r²SCAN single point (14 atoms, 169 k-points, cell with vacuum): 22 s on 4 vCPUs (AMD EPYC).", "Together these used 8.2 vCPU-hours.", "These runs were for 5 cuts of its faces together."]}}